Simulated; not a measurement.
{"formula": "Mg3V2O8", "space_group": "R-3m", "property": "point defect", "of": {"defect": "Mg vacancy"}, "method": {"name": "HSE06 supercell at one k-point, with the atoms held where r²SCAN left them after a search in PBEsol, and corrected for its size", "program": "VASP 6.6.1, with our DFT code for the band gap and the permittivities, and pydefect 0.10.1 for the correction", "known_error": "This sort of defect wasn't checked systematically, but donors' levels deeper than 0.1 eV were 0.3 eV from measured ones on average, and anion vacancies' 0.5 eV; it binds localised holes less deeply than our study in r²SCAN, by up to 2 eV in the widest gaps."}, "notes": ["Charges from +2 to −2 were calculated, in a supercell of 78 atoms whose images lie 9.8 Å apart. There, at one mean-value k-point, away from Γ, VASP relaxed 37 defect structures with PBEsol, and then, with r²SCAN, the best at each charge that the defect held. A relaxation stops, often at its first step in the second functional, once it is predicted to gain under 4 meV more in the first or 8 meV in the second, and that gain is counted. One that runs out of steps may have up to 50 meV left. The size correction (after Kumagai and Oba) uses a static permittivity of 8.4 to 9.3 by axis.", "At a charge of 0 or above, the vacancy's holes can bond the anions around it in many ways. So further starting structures brought those anions together, or moved one towards the empty site. The most promising new structures, if any, were also relaxed in r²SCAN, and count where it finds them clearly lower. A still lower one isn't ruled out.", "In such a compound of V, HSE06's gap may be too wide as well as too narrow, and the levels' depths err with it.", "The remaining notes are on the crystal's structure and ground state.", "In our tests on thirteen oxides of pentavalent V, the gap in r²SCAN was from 13% narrower than the measured one to 30% wider, and more often wider."], "caution": "Some of these results are doubtful; see the notes after them.", "values": {"host_band_gap_eV": 4.98, "stable_charges": null, "transition_levels": [{"charges": "+2/0", "above_valence_band_eV": null, "below_conduction_band_eV": null}, {"charges": "0/-2", "above_valence_band_eV": 1.4, "below_conduction_band_eV": 3.58}]}, "structure": {"cell": {"a": 5.992, "c": 13.728}, "sites": [["Mg", "9d", 0.5, 0, 0.5], ["V", "6c", 0, 0, 0.3759], ["O", "6c", 0, 0, 0.2445], ["O", "18h", 0.154, 0.846, 0.5824]], "relaxed_in": "r²SCAN", "starting_structure": "a calculated one from the Materials Project"}, "ground_state": {"method": "r²SCAN", "program": "our DFT code", "energy_above_hull_meV_per_atom": 19, "magnetic_order": "none"}, "notes_on_the_results": {"notes": ["VASP then ran HSE06 on four of the defect's structures and on the perfect cell, with the atoms held. Those are the states that were stable in r²SCAN or might become so, and the hybrid hasn't tested any other charge. The valence-band top is the perfect cell's highest level, moved by r²SCAN's step from its k-point to the true top, and the gap of 5.0 eV is HSE06's by our DFT code.", "As the Fermi level rises through the gap, the defect's charge seems to go from +2 to 0, then −2. (+2/0) isn't settled: at a charge of +1, its electron might trap itself in so polar a crystal, and no distortion that would trap it was calculated. Whatever that state's energy, the charges +2 and 0 cross 0.86 eV above the valence-band top and 4.12 eV below the conduction-band bottom. The charge of 0 may not be stable at all, since the state at a charge of +1 may lie lower. (0/−2) lies 1.40 eV above the valence-band top and 3.58 eV below the conduction-band bottom. It takes more than one electron at once (negative U), and there the charge −1 lies 0.38 eV higher.", "Counting from the valence-band top, the study from r²SCAN's energies, in the same gap, has (+2/0) unsettled at 0.78 eV; (0/−1) at 1.27 eV; (−1/−2) at 1.37 eV. That study's energy at a charge of −1 isn't plain r²SCAN's, whose self-interaction tends to spread a carrier. The trapped hole's energy is taken from its orbital, as calculated in the same structure without that carrier.", "At a charge of −2, its 6 nearest O (at first 2.03 to 2.13 Å away) move about 0.15 Å outwards. At a charge of 0, its 6 nearest O (at first 2.03 to 2.13 Å away) move by up to 0.2 Å outwards and 0.3 Å inwards, and two O have formed a bond of 1.47 Å. At a charge of +2, its 6 nearest O (at first 2.03 to 2.13 Å away) move by up to 0.2 Å outwards and 0.3 Å inwards, and 4 atoms have between them formed 2 O–O bonds of 1.47 Å.", "At a charge of 0, HSE06 leaves a force of 1.1 eV/Å, net of any in the perfect cell, on an atom, so that state might gain up to some tenths of an eV by relaxing. With self-interaction taken out, the study in r²SCAN traps a hole 1.37 eV from the valence-band top, at a charge of −1. Methods can differ by half an eV or more on such a carrier, even on one structure.", "The remaining notes are on the crystal's structure and ground state.", "The crystal lies 19 meV per atom above another structure of this formula, one from the Materials Project in space group Cmce."]}, "run_times": {"this_property": ["Our DFT code, r²SCAN single point (13 atoms, 4×4×4 k-mesh): 5 s on 4 vCPUs (AMD EPYC).", "Our DFT code, HSE06 single point with band energies (13 atoms, 50 k-points, bands at 4 k-points): 32 s on 16 vCPUs (AMD EPYC).", "Our DFT code, r²SCAN single point with band energies (13 atoms, 5×5×5 k-mesh, bands at 4 k-points): 6 s on 4 vCPUs (AMD EPYC).", "Our DFT code, r²SCAN DFPT Γ-point phonons, permittivity and Born charges with their ground state (13 atoms, 4×4×4 k-mesh, further k-points of its own for the field's response): 18 s on 16 vCPUs (AMD EPYC).", "pydefect, finite-size charge corrections, 40 runs: 2 to 5 s each on 4 vCPUs, summing to 95 s.", "Its runs, timed or not, include those on the perfect crystal, and the semilocal search for the defect's structures."]}}